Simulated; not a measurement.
{"defect": "interstitial H", "place": "4.5 Å into the amorphous Al₂O₃ from interface 2, the lower cation-terminated (001) face of InAs under Al₂O₃", "stack": "Al₂O₃ on In-terminated InAs(001)", "series": ["interstitial H in a stack of Al₂O₃ on In-terminated InAs(001), by its depth at interface 2, the lower cation-terminated (001) face of InAs under Al₂O₃"], "model": "The clean cell has 256 atoms and is 12.2 × 12.2 Å in the plane. It repeats 16 Å of InAs and 13 Å of amorphous Al₂O₃, with no vacuum. The cell is a periodic stack of 16 Å of InAs(001), at its own r²SCAN lattice in the plane, and 13 Å of amorphous Al₂O₃, of about 3.2 g/cm³. The channel's two faces have 34 In–O and 2 In–H bonds. The film has just enough oxygen to close every shell. The learned potentials NEP89 and PET-MAD melted the film and cooled it over about 140 ps, with restraints that kept the faces' chosen bonds, the layers and a small dipole, and kept it from crystallising. It was chosen from several such quenches for a clean gap and a weak field in the channel, in r²SCAN. r²SCAN made and undid 24 defects in it, to let it settle, and relaxed its atoms and its period. A real interface has many local structures, and this is only one model.", "method": "Plane-wave PAW DFT in our DFT code, with waves that fade out about a cutoff of 510 eV and end at 561, the one k-point (¼, ¼, ¼) and 0.01 eV of Gaussian smearing. The meta-GGA r²SCAN and the screened hybrid HSE06 each relaxed all the atoms, at a fixed lattice. The learned potential PET-MAD, which knows no charge, relaxed 70 starts near this site and proposed 32 forms. Rough neutral single points, and then the relaxed states' orbitals, suggested which charges could be stable with the Fermi level between about -1.6 and 2.5 eV on HSE06's scale below. No charge past ±4 was tried, nor past ±2 in a cell that differs from the clean one only by an O atom or an added H. r²SCAN relaxed the likeliest forms, and some that were built by rule, with the charge +1, 0 or −1. In each charge that it held, it also relaxed any new form among the lowest two that another learned potential found from those forms and 32 or more distortions. That search had two rounds, whose starts and forms are counted together, repeats included. The second had more and other distortions, and handed up to twice as many forms to r²SCAN. HSE06 relaxed the lowest of them and further starts, with the charge +1 or −1. Each charge's lowest state was then solved again, in every functional, with a free spin and a search for lower electronic states. A charge counts only if it stays at the defect. Its periodic images are removed by this study's own solution of Komsa and Pasquarello's model, with a Gaussian charge and a fitted dipole between layers of calculated permittivity, lined up at the far atoms. As a check, HSE06 relaxed each state again in a cell of twice the area, without that search. A layer's band edges are calculated apart, in the same functional on a k-mesh, and lined up by the potential at its inner atoms. They are the bulk material's, and lack a thin layer's confinement, though a monolayer's are those of the lone sheet. A crystal's have r²SCAN's shift from spin–orbit coupling, which nothing else has, and a glass's lie in the tails of its bands. No energy has vibrations or temperature.", "known_errors": "Against 10 measured levels of dangling bonds at Si and SiC under SiO₂, HSE06 was 0.58 eV off on average (28% of the gap). That failed our check, as it did no better between like cases than predicting no change. On Si its +1/0 levels were on average 0.31 eV too low (28%), and its 0/−1 levels 0.13 eV too high (12%). On SiC those of a C adatom over a second-layer C, which may not be the measured centre, were 2.01 eV too high (62%). Against 46 measured levels of main-group defects in bulk crystals, placed in the middle of such stacks' channels, HSE06 gave a value for 43, and was 0.13 eV off on average (7% of the gap). That missed our marks, but beat predicting no change between like cases. Against 24 measured levels of transition metals placed likewise, HSE06 was 0.18 eV off on average (13% of the gap). That passed our check. Against 9 measured levels in insulators, which are less surely assigned, HSE06 gave a value for 7, and was 0.54 eV off on average (8% of the insulator's calculated gap), mostly too low. That missed our marks, but beat predicting no change between like cases. Against 36 measured valence offsets at insulators, HSE06 was 0.73 eV off on average (36% of their size), mostly too low. That missed our marks, but beat predicting no change between like cases. HSE06's isotropic hyperfine couplings were a median of 22% from 9 measured ones. That missed our marks, but beat predicting no change between like cases. This stack's HSE06 barrier for holes from InAs into amorphous Al₂O₃, as a mean over its interfaces, is 0.59 eV (22%) under the median of 2 laboratories' measurements. This stack's HSE06 barrier for electrons from the valence edge of InAs into amorphous Al₂O₃, as a mean over its interfaces, is 0.10 eV (3%) under the median of 2 laboratories' measurements. A 4×4 k-mesh moved r²SCAN's formation energies of seven defects by up to 0.03 eV (about 1%) in a stack on Si that is 12 Å wide, and a Si vacancy's by 0.18 eV (about 5%) in one of 11 Å. The search for forms had one round unless the method says two, and it can miss a lower one, above all in a glass. After one round, a harder search put some charge over 0.1 eV lower in r²SCAN in 18 of 70 random defects, by 0.55 eV on average (19% of those formation energies) and up to 1.3. After two, a third round did so in 8 of 50 others, by 0.47 eV on average (23% of those formation energies) and up to 1.0. A state with fewer than two unpaired electrons had our DFT code's light search for lower electronic states, and its standard one lowered none of 180 such states. In 139 defects, VASP's r²SCAN levels on the same structures differed by 0.02 eV on average (0.8% of the first layer's HSE06 gap).", "notes": ["In HSE06's charge +1 the stack has rebonded well beyond the defect, and an atom over 5 Å away has moved by over 1 Å. Its energy and levels include that rearrangement.", "A cell of twice the area moves HSE06's energy of charge +1 by +0.25 eV, so the values aren't converged to better than that.", "The defect may have further levels in its own layer's wider gap, since a charge whose orbital lies in the bands of InAs can't be kept on it here.", "In charge −1 it lies 4.2 Å into the amorphous Al₂O₃ from interface 1, the upper cation-terminated (001) face of InAs under Al₂O₃.", "At a level outside the gap of InAs, one of the two charges would in time give its carrier to those bands. It stays at the defect here, since this thin cell's gap is wider or its own atoms hold it."], "conventions": "Edges, levels and orbitals count from each functional's own valence edge of InAs, where that layer comes nearest to the defect. A formation energy has the Fermi level there, and exchanges atoms with H₂ molecules. Atoms keep their numbers in the clean stack. The near atoms' places count from the defect's centre, with z across the layers. Each is at its periodic image nearest that, so a bond may cross the cell's edge. An IAO charge is an atom's charge in our DFT code's intrinsic atomic orbitals. A distortion includes any shift of whole layers against each other, which so small a cell can exaggerate.", "band_edges_eV": {"HSE06": {"InAs": {"valence": 0.0, "conduction": 0.25}, "amorphous Al₂O₃": {"valence": -2.03, "conduction": 3.4}}, "HISS": {"InAs": {"valence": 0.0, "conduction": 0.55}, "amorphous Al₂O₃": {"valence": -2.55, "conduction": 3.96}}, "TASK": {"InAs": {"valence": 0.0, "conduction": 0.57}, "amorphous Al₂O₃": {"valence": -1.57, "conduction": 4.55}}, "r²SCAN": {"InAs": {"valence": 0.0, "conduction": -0.02}, "amorphous Al₂O₃": {"valence": -1.45, "conduction": 2.92}}}, "lowest held charges as the Fermi level rises through the gap of InAs": {"HSE06": ["+1"], "HISS": ["+1"], "TASK": ["+1"], "r²SCAN": ["+1"]}, "charge_transition_levels": [{"charges": "+1/−1", "eV": {"HSE06": 1.92, "HISS": 2.15, "TASK": 1.58, "r²SCAN": 1.58}, "against InAs": {"over the conduction edge": ["HSE06", "HISS", "TASK", "r²SCAN"]}, "in_HSE06": {"both_charges_can_be_the_lowest": true, "mass_weighted_distortion_angstrom_root_u": 18.5, "note": "The two charges differ in their bonds, so the distortion and any relaxation energy include that rebonding, which may have a barrier.", "from the edges of InAs, eV": {"over_valence": 1.92, "under_conduction": -1.68}, "from the edges of amorphous Al₂O₃, eV": {"over_valence": 3.96, "under_conduction": 1.48}, "eV in a cell of twice the area": 1.79}}], "charge_states": [{"charge": "+1", "in_HSE06": {"net_spin_moment_mu_B": 0, "atoms": [{"atom": "H257", "bonds_angstrom": {"O119": 0.959}, "iao_charge": 0.39}, {"atom": "O119", "bonds_angstrom": {"H257": 0.959, "Al196": 1.813, "Al176": 1.848}, "bond_angles_degrees": [99.5, 124.0, 127.6], "iao_charge": -0.77, "iao_charge_in_the_clean_stack": -0.91}, {"atom": "Al253", "bonds_angstrom": {"O140": 1.798, "O203": 1.815, "O210": 1.826, "O221": 1.842, "O225": 1.978}, "iao_charge": 1.34, "iao_charge_in_the_clean_stack": 1.35}, {"atom": "O121", "bonds_angstrom": {"Al178": 1.685, "Al233": 1.708}, "bond_angles_degrees": [140.3], "iao_charge": -0.95, "iao_charge_in_the_clean_stack": -0.9}, {"atom": "Al220", "bonds_angstrom": {"O124": 1.77, "O177": 1.775, "O219": 1.86, "O114": 1.922, "O222": 1.994}, "iao_charge": 1.33, "iao_charge_in_the_clean_stack": 1.29}, {"atom": "O140", "bonds_angstrom": {"Al178": 1.749, "Al176": 1.772, "Al253": 1.798}, "bond_angles_degrees": [100.3, 121.5, 136.9], "iao_charge": -0.92, "iao_charge_in_the_clean_stack": -0.9}, {"atom": "Al224", "bonds_angstrom": {"O149": 1.792, "O131": 1.813, "O230": 1.814, "O208": 1.864, "O235": 2.042}, "iao_charge": 1.33, "iao_charge_in_the_clean_stack": 1.34}, {"atom": "Al160", "bonds_angstrom": {"O125": 1.717, "O202": 1.763, "O201": 1.779, "O242": 1.814}, "bond_angles_degrees": [88.8, 97.1, 110.8, 112.9, 118.9, 125.7], "iao_charge": 1.33, "iao_charge_in_the_clean_stack": 1.32}], "new_bonds_angstrom": {"O109–Al183": 2.0, "O119–H257": 0.96, "Al151–O227": 2.17, "O186–Al255": 2.06, "O221–Al253": 1.84, "Al224–O235": 2.04}, "broken_bonds_angstrom": {"O119–Al253": 2.77, "O121–Al220": 2.97, "O140–Al224": 3.31, "Al160–O221": 3.09, "Al196–O206": 2.48, "Al196–O221": 3.02}, "largest_move_of_a_host_atom_angstrom": {"within 5 Å": 0.87, "beyond": 1.36}, "included_correction_for_periodic_images_eV": 0.03, "near_atoms_angstrom": {"H257": [0.0, 0.0, 0.0], "O119": [-0.56, 0.29, -0.72], "O203": [1.35, 0.38, 1.45], "O199": [0.81, -1.88, -0.12], "O221": [-1.18, 0.73, 1.8], "Al253": [0.25, 1.82, 1.43], "Al196": [-2.32, -0.12, -0.87], "Al176": [-0.56, 1.93, -1.57], "O140": [0.36, 2.57, -0.2], "Al251": [1.97, -1.14, -1.29], "Al255": [1.64, -1.44, 1.61], "O168": [2.71, 0.39, -1.19], "Al245": [-0.59, -2.8, -0.86], "O141": [-2.1, -1.92, -0.92], "O229": [1.07, -1.0, -2.76], "O187": [-2.01, 1.0, -2.32], "Al241": [-1.24, -0.65, 2.93], "O149": [0.79, 2.03, -2.86], "O225": [2.02, 2.71, 1.55], "O125": [-3.84, -0.5, -0.06], "O210": [-0.8, 3.12, 2.18], "O242": [-2.79, -1.49, 2.46], "Al178": [1.71, 3.65, 0.04], "Al160": [-4.03, -0.46, 1.65], "O201": [-3.66, 1.05, 2.51], "O208": [2.74, 3.52, -1.37], "Al224": [1.85, 3.47, -3.01], "O121": [1.66, 5.22, 0.66], "O131": [1.02, 5.07, -2.75], "O202": [-5.71, -0.29, 2.15], "O230": [3.55, 3.43, -3.65], "O222": [4.37, -4.56, -0.14], "O114": [4.24, 4.34, 1.87], "O235": [1.39, 3.73, -4.98], "O124": [3.31, -5.37, 2.08], "Al233": [1.75, 6.05, 2.15], "O177": [4.86, 5.3, -0.53], "Al220": [4.49, 6.05, 1.03], "O219": [-6.09, -5.42, 1.51]}}, "change of HSE06's formation energy in a cell of twice the area, eV": 0.25, "higher_forms_without_the_electronic_search": {"HSE06": [{"eV_higher": 0.15, "net_spin_moment_mu_B": 0, "new_bonds_angstrom": {"In7–O186": 2.48, "O109–Al183": 2.0, "Al151–O227": 2.1, "O168–H257": 0.99, "O221–Al253": 1.81, "Al224–O235": 2.05}, "broken_bonds_angstrom": {"O121–Al220": 3.15, "O140–Al224": 3.02, "Al160–O221": 3.1, "Al196–O221": 3.15, "O225–Al253": 2.44}}], "r²SCAN": [{"eV_higher": 0.11, "net_spin_moment_mu_B": 0, "new_bonds_angstrom": {"In7–O186": 2.4, "O109–Al183": 2.0, "Al151–O227": 2.09, "O168–H257": 1.0, "O221–Al253": 1.81, "Al224–O235": 2.05}, "broken_bonds_angstrom": {"O121–Al220": 3.18, "O140–Al224": 3.02, "Al160–O221": 3.16, "Al196–O221": 3.23, "O225–Al253": 2.42}}, {"eV_higher": 0.23, "net_spin_moment_mu_B": 0, "new_bonds_angstrom": {"O109–Al183": 2.02, "O140–H257": 1.04, "Al151–O227": 2.11, "O186–Al255": 2.09, "O221–Al253": 1.8, "Al224–O235": 2.02}, "broken_bonds_angstrom": {"O121–Al220": 3.26, "O140–Al224": 3.02, "Al160–O221": 3.06, "Al196–O221": 3.11, "O225–Al253": 2.7}}, {"eV_higher": 0.35, "net_spin_moment_mu_B": 0, "new_bonds_angstrom": {"O119–H257": 0.98, "Al151–O227": 2.18, "O186–Al255": 2.05, "Al224–O235": 2.05}, "broken_bonds_angstrom": {"O140–Al224": 3.06}}, {"eV_higher": 0.48, "net_spin_moment_mu_B": 0, "new_bonds_angstrom": {"O119–H257": 1.02, "O186–Al255": 2.07, "O221–Al253": 2.0}, "broken_bonds_angstrom": {"O119–Al196": 2.91, "O140–Al253": 3.11, "Al160–O221": 2.95}}, {"eV_higher": 0.93, "net_spin_moment_mu_B": 0, "new_bonds_angstrom": {"O140–H257": 0.99, "O186–Al255": 2.03, "O221–Al253": 1.94}, "broken_bonds_angstrom": {"O119–Al196": 2.96, "O140–Al176": 2.78, "O140–Al253": 3.31, "Al160–O221": 2.91, "Al192–O212": 2.52, "O225–Al253": 2.33}}]}}, {"charge": "−1", "formation_energy_eV": {"HSE06": 2.38, "HISS": 2.61, "r²SCAN": 2.06}, "in_HSE06": {"net_spin_moment_mu_B": 0, "atoms": [{"atom": "H257", "bonds_angstrom": {"Al195": 1.765, "Al176": 1.789}, "bond_angles_degrees": [100.8], "iao_charge": -0.26}, {"atom": "O140", "bonds_angstrom": {"Al178": 1.736, "Al253": 1.838, "Al224": 1.89}, "bond_angles_degrees": [91.2, 104.1, 136.3], "iao_charge": -0.91, "iao_charge_in_the_clean_stack": -0.9}, {"atom": "Al176", "bonds_angstrom": {"O119": 1.753, "H257": 1.789, "O187": 1.812, "O143": 1.816, "O149": 1.884}, "iao_charge": 1.24, "iao_charge_in_the_clean_stack": 1.33}], "new_bonds_angstrom": {"Al151–O227": 2.13, "Al176–H257": 1.79, "O186–Al255": 2.11, "Al195–H257": 1.76}, "broken_bonds_angstrom": {"O140–Al176": 2.77}, "largest_move_of_a_host_atom_angstrom": {"within 5 Å": 0.59, "beyond": 0.51}, "included_correction_for_periodic_images_eV": 0.08, "near_atoms_angstrom": {"O119": [-0.41, 0.91, -0.63], "O199": [0.77, -1.76, -0.19], "Al253": [0.4, 1.86, 0.61], "O203": [1.33, 0.53, 1.41], "O221": [-1.67, 0.22, 1.4], "Al196": [-2.17, -0.03, -0.41], "Al255": [1.51, -1.3, 1.48], "Al251": [1.91, -0.96, -1.32], "O141": [-2.01, -1.86, -0.7], "Al176": [-0.8, 1.7, -2.15], "O168": [2.71, 0.54], "Al245": [-0.58, -2.8, -0.83], "O229": [0.96, -0.86, -2.79], "O187": [-2.27, 0.65, -2.08], "Al241": [-1.3, -0.74, 2.84], "O140": [0.94, 3.16, -0.57], "O149": [0.87, 1.99, -2.98], "O143": [-1.3, 3.42, -1.85], "Al224": [1.91, 3.21, -2.2], "H257": [-1.28, 1.62, -3.87], "Al178": [2.24, 3.97, 0.26], "Al195": [-2.68, 0.56, -3.77]}}, "change of HSE06's formation energy in a cell of twice the area, eV": -0.02, "higher_forms_without_the_electronic_search": {"r²SCAN": [{"eV_higher": 0.12, "net_spin_moment_mu_B": 0, "new_bonds_angstrom": {"Al116–O129": 1.99, "O168–Al204": 2.21, "Al251–H257": 1.64, "Al255–H257": 1.67}, "broken_bonds_angstrom": {"O129–Al232": 2.96}}, {"eV_higher": 0.71, "net_spin_moment_mu_B": 0, "new_bonds_angstrom": {"O168–Al193": 2.13, "O186–Al255": 2.18, "Al204–H257": 1.76, "Al224–H257": 1.66}}, {"eV_higher": 0.75, "net_spin_moment_mu_B": 0, "new_bonds_angstrom": {"In7–O186": 2.25, "Al156–O198": 1.97, "O168–Al193": 1.84, "O181–Al245": 2.15, "Al204–H257": 1.73, "O221–Al253": 1.98, "Al251–H257": 1.73}, "broken_bonds_angstrom": {"O140–Al253": 2.9, "Al160–O221": 2.73, "O198–Al232": 3.08}}, {"eV_higher": 1.04, "net_spin_moment_mu_B": 0, "new_bonds_angstrom": {"In7–O186": 2.37, "O119–Al251": 1.92, "Al145–O199": 2.12, "Al156–O198": 1.98, "O181–Al245": 1.99, "O221–Al253": 1.94, "Al253–H257": 1.74}, "broken_bonds_angstrom": {"O140–Al253": 2.58, "Al160–O221": 2.71, "Al196–O206": 3.11, "O198–Al232": 3.09}}, {"eV_higher": 1.56, "net_spin_moment_mu_B": 0, "new_bonds_angstrom": {"Al116–O129": 1.99, "Al193–H257": 1.63, "Al253–H257": 1.74}, "broken_bonds_angstrom": {"O129–Al232": 2.92, "Al193–O225": 2.91}}]}}], "charges_tried_and_not_held": {"r²SCAN": {"0": "an electron lay in the stack's own empty states, wholly or in part"}}, "agreement_of_the_functionals": {"formation_energies_of_one_sign": "2 of 2"}, "run_times": ["r²SCAN relaxation in our DFT code (256 atoms): 126 s on 16 vCPUs (AMD EPYC).", "search of the defect's forms with the learned potential PET-MAD, 2 runs (257 atoms): 385 to 567 s each on 16 vCPUs (AMD EPYC).", "r²SCAN single point with a search for lower states in our DFT code (256 atoms): 169 s on 32 vCPUs (Intel Xeon).", "r²SCAN rough single points on the proposed forms in our DFT code, 8 runs (257 atoms): 188 to 218 s each on 16 vCPUs (AMD EPYC 9755, Intel Xeon 6975P-C).", "r²SCAN relaxation in our DFT code, 26 runs (256 to 257 atoms): 14 to 39 s each on one H100.", "relaxations with a learned potential, and not DFT, 4 runs (257 atoms): 11 to 31 s each on one shared H100.", "r²SCAN single point with a search for lower states in our DFT code, 2 runs (257 atoms): 14 to 15 s each on one H100.", "HSE06 relaxation in our DFT code, 6 runs (256 to 513 atoms): 22 to 68 s each on one H100.", "HSE06 single point with a search for lower states in our DFT code (256 atoms): 52 s on one H200.", "HSE06 single point with a search for lower states in our DFT code, 2 runs (257 atoms): 49 to 50 s each on one H100.", "HISS single point with a search for lower states in our DFT code, 2 runs (257 atoms): 63 to 65 s each on one H100.", "HISS single point with a search for lower states in our DFT code (256 atoms): 79 s on one H200.", "TASK single point with a search for lower states in our DFT code, 2 runs (257 atoms): 15 s each on one H100.", "TASK single point with a search for lower states in our DFT code (256 atoms): 122 s on 32 vCPUs (AMD EPYC).", "HSE06 relaxation in our DFT code (512 atoms): 60 s on one H200."]}